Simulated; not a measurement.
{"formula": "LiCaPO4", "space_group": "P31c", "property": "dielectric response", "method": {"name": "r²SCAN perturbation theory, at 0 K", "program": "dft", "known_error": "In our tests against measurements, in r²SCAN, electronic permittivities of main-group and closed-shell compounds were typically 4% too high (65 crystals)."}, "notes": ["The indices and the reflectance, at normal incidence, hold well below the gap and above the vibrations, and the polarisability is by Clausius and Mossotti's relation. A single permittivity is a mean over directions, and the single index and the reflectance follow from the mean electronic permittivity. The principal indices are listed lowest first, and the birefringence is their spread.", "Tensors have x along a and y in the plane of a and b, and a Born tensor is that of the atom at its site's listed position, with a row for each direction of the field. An element's sites are numbered in the structure's order.", "The listed frequencies are harmonic, at Γ and transverse, with each degenerate set given once. Stability away from Γ wasn't calculated.", "The remaining notes are on the crystal's structure and ground state.", "The gap in r²SCAN is typically 20 to 30% too narrow, by our tests."], "caution": "Some of these results are doubtful; see the notes after them.", "structure": {"cell": {"a": 7.493, "c": 9.98}, "sites": [["Li", "6c", 0.0415, 0.234, 0], ["Ca", "6c", 0.0157, 0.533, 0.2226], ["P", "2a", 0, 0, 0.245], ["P", "2b", "1/3", "2/3", 0.5002], ["P", "2b", "1/3", "2/3", 0.9287], ["O", "2a", 0, 0, 0.3998], ["O", "2b", "1/3", "2/3", 0.0829], ["O", "2b", "1/3", "2/3", 0.3452], ["O", "6c", 0.1036, 0.8786, 0.1917], ["O", "6c", 0.1646, 0.4589, 0.5543], ["O", "6c", 0.2144, 0.4464, 0.8718]], "relaxed_in": "r²SCAN", "starting_structure": "a measured one from the Crystallography Open Database"}, "values": {"static_permittivity": null, "electronic_permittivity": 2.67, "ionic_permittivity": null, "refractive_index": 1.63, "principal_refractive_indices": [1.632, 1.632, 1.637], "birefringence": 0.005, "reflectance_below_the_gap": 0.058, "electronic_polarisability_Å3_per_formula_unit": 6.9, "static_permittivity_tensor": null, "electronic_permittivity_tensor": [[2.66, 0, 0], [0, 2.66, 0], [0, 0, 2.68]], "born_charges_e": [{"site": "Li", "mean": 1.06, "tensor": [[1.02, -0.05, -0.07], [-0.04, 1.05, -0.1], [-0.07, 0.02, 1.12]]}, {"site": "Ca", "mean": 2.41, "tensor": [[2.42, 0.11, 0], [0.12, 2.46, 0.01], [-0.03, 0.06, 2.34]]}, {"site": "P1", "mean": 3.46, "tensor": [[3.58, 0.07, 0], [-0.07, 3.58, 0], [0, 0, 3.2]]}, {"site": "P2", "mean": 3.16, "tensor": [[2.97, 0.15, 0], [-0.15, 2.97, 0], [0, 0, 3.54]]}, {"site": "P3", "mean": 3.08, "tensor": [[2.85, 0.02, 0], [-0.02, 2.85, 0], [0, 0, 3.56]]}, {"site": "O1", "mean": -1.63, "tensor": [[-1.28, -0.03, 0], [0.03, -1.28, 0], [0, 0, -2.34]]}, {"site": "O2", "mean": -1.79, "tensor": [[-1.36, -0.02, 0], [0.02, -1.36, 0], [0, 0, -2.63]]}, {"site": "O3", "mean": -1.81, "tensor": [[-1.38, 0, 0], [0, -1.38, 0], [0, 0, -2.65]]}, {"site": "O4", "mean": -1.75, "tensor": [[-2.08, 0.52, 0.28], [0.54, -1.87, -0.14], [0.26, -0.15, -1.31]]}, {"site": "O5", "mean": -1.62, "tensor": [[-1.44, -0.35, 0.19], [-0.29, -1.9, 0.25], [0.17, 0.25, -1.53]]}, {"site": "O6", "mean": -1.59, "tensor": [[-1.36, -0.05, 0.03], [-0.03, -1.89, -0.27], [0.04, -0.26, -1.51]]}], "infrared_active_frequencies_cm-1": [41, 83, 106, 125, 126, 144, 156, 157, 162, 168, 175, 190, 199, 206, 210, 213, 220, 233, 238, 254, 256, 271, 272, 286, 317, 355, 362, 382, 394, 405, 421, 427, 433, 446, 459, 468, 476, 509, 523, 540, 569, 572, 583, 586, 591, 610, 613, 618, 627, 920, 949, 977, 981, 983, 1015, 1047, 1055, 1062, 1078, 1090, 1100], "permittivity_that_each_adds": null, "other_optical_frequencies_cm-1": [42, 127, 147, 185, 200, 237, 265, 296, 320, 366, 457, 510, 592, 621, 658, 924, 951, 979, 1035, 1064, 1142], "highest_polar_longitudinal_frequency_cm-1": 1143}, "ground_state": {"method": "r²SCAN", "program": "dft", "energy_above_hull_meV_per_atom": 4, "magnetic_order": "none"}, "notes_on_the_results": {"notes": ["The static permittivity is too unsure to count as a result. It rests on a polar vibration so soft, at 41 cm⁻¹, that a small error in the forces would change it by more than a fifth. As calculated, the static permittivity would be 8.98 in the plane of a and b and 20.2 along c, with a mean of 12.7. The polar vibrations' mean frequency, weighted by what each adds and taken over inverse squares, is only roughly 59 cm⁻¹.", "The lowest optical vibration's kinetic energy is 83% O and 16% Ca, and the highest one's 57% O and 43% P."]}, "run_times": {"this_property": ["r²SCAN DFPT Γ-point phonons, permittivity and Born charges with their ground state (42 atoms, 3×3×3 k-mesh, further k-points of its own for the field's response): 3.9 min on 16 vCPUs (Intel Xeon)."]}}